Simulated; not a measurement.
{"formula": "AgCu2AsS4", "space_group": "I-42m", "property": "core-level binding energy in X-ray photoemission", "of": {"line": "Cu 2p3/2"}, "method": {"name": "HSE06 without the valence electrons' spin–orbit coupling, with a core electron taken out of one atom in a supercell of 64 atoms, and the valence electrons relaxed (ΔSCF)", "program": "dft", "known_error": "In our tests without moments, this calculation in HSE06 put 15 measured lines of elements past Ti too low by 0.4 to 2.8 eV, so only differences between one element's crystals should be set against measurements."}, "notes": ["The hole leaves the supercell charged. The DFT code adds 0.16 eV for its periodic images, with the electrons' permittivity of 11.5 to 13.2 that it gives in r²SCAN.", "Counted from the valence band's top, an energy tells as much of that top as of the atom's charge, and a spectrum that is counted from the Fermi level would lie higher.", "The energies are the calculation's own, with no measured line to set their scale. In the supercell, the DFT code's search for a lower state of the electrons was off. Satellites, vibrations and surfaces are left out.", "The remaining notes are on the crystal's structure and ground state.", "r²SCAN puts Cu's and Ag's filled d levels too high, so such a compound's gap is typically 0.6 to 1.1 eV too narrow, and can close."], "values": {"binding_energy_from_the_valence_band_top_eV": 929.6, "counted_from": "the valence band's top"}, "structure": {"cell": {"a": 5.53, "c": 10.172}, "sites": [["Ag", "2a", 0, 0, 0], ["Cu", "4d", 0, 0.5, 0.25], ["As", "2b", 0, 0, 0.5], ["S", "8i", 0.2265, 0.2265, 0.3661]], "relaxed_in": "r²SCAN", "starting_structure": "a calculated one from the Alexandria database"}, "ground_state": {"method": "r²SCAN", "program": "dft", "energy_above_hull_meV_per_atom": 21, "magnetic_order": "none"}, "notes_on_the_results": {"notes": ["The same calculation in plain r²SCAN gives 935.51 eV. Part of that difference is the core's own, and alike in all of the element's crystals."]}, "run_times": {"this_property": ["HSE06 single point (8 atoms, 72 k-points): 19 s on 16 vCPUs (AMD EPYC).", "r²SCAN DFPT permittivity and Born charges with their ground state (8 atoms, 200 k-points, further k-points of its own for the field's response): 39 s on 16 vCPUs (AMD EPYC).", "pydefect, image-charge correction: 2 s on 4 vCPUs (AMD EPYC).", "HSE06 ΔSCF core-level binding energy from a ground state and a spin-polarised core-hole run (64 atoms, 9 k-points): 42 min on 32 vCPUs (AMD EPYC).", "r²SCAN single point (8 atoms, 72 k-points): 7 s on 4 vCPUs (AMD EPYC).", "r²SCAN ΔSCF core-level binding energy from a ground state and a spin-polarised core-hole run (64 atoms, 9 k-points): 2.1 min on 16 vCPUs (AMD EPYC).", "Together these used 23 vCPU-hours."]}}